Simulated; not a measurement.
{"formula": "La2RhSn3", "space_group": "Cm", "property": "optical response and colour of a metal", "method": {"name": "r²SCAN", "program": "dft", "known_error": "In our tests on 21 metals, its reflectance near 633 nm missed the measured one by 4 percentage points in the median, but by 19 to 28 in copper, TiN and AuAl₂, and in an earlier test by 38 in VN."}, "notes": ["The spectrum is that of independent particles, without local fields or spin–orbit coupling. The free electrons' damping isn't calculated, but taken as 0.1 eV. The transitions between bands are smeared by 0.1 eV, and their lifetimes, which would smooth peaks and dips, are left out.", "A reflectance is a flat surface's at normal incidence, and the colour is that of its mirror reflection in daylight. They and ε are means over polarisations. The film is free-standing and has that mean ε, and the sunlight is AM1.5G. The sphere is far smaller than the wavelength, and a value for a range is a mean over photon energy.", "r²SCAN misplaces the f levels of La, so the transitions from or to them are unreliable.", "The lowest plasmon is taken as the first energy at which ε₁ rises through zero with an ε₂ under 2, or under 5 if that zero is sharp. The strongest peak of energy loss can lie far higher. Over 8 eV ε₁ often grazes zero, so the plasmon can be many eV wide, and another zero could have counted. Its energy hasn't been tested against measurement."], "caution": "The crystal's structure or ground state is in some doubt; see the notes after the results.", "structure": {"cell": {"a": 11.54, "b": 4.762, "c": 7.639, "beta": 130.66}, "sites": [["La", "2a", 0, 0, 0], ["La", "2a", 0.1222, 0, 0.596], ["Rh", "2a", 0.3756, 0, 0.5599], ["Sn", "2a", 0.3782, 0, 0.2052], ["Sn", "2a", 0.6686, 0, 0.929], ["Sn", "2a", 0.7504, 0, 0.417]], "relaxed_in": "r²SCAN", "starting_structure": "a calculated one from the Alexandria database"}, "values": {"unscreened_plasma_energy_of_free_electrons_eV": 2.52, "least_unscreened_plasma_energy_over_polarisations_eV": 2.23, "polarisation_of_plasmon_and_onset": "in the direction in which the crystal conducts best", "lowest_plasmon_eV": 12.86, "interband_onset_eV": null, "reflectance_percent": {"450 nm": 49, "550 nm": 50, "633 nm": 55, "650 nm": 55}, "permittivity_at_633_nm": {"ε1": -0.94, "ε2": 21}, "interband_ε2": {"0.5 eV": 60, "0.75 eV": 44, "1 eV": 36, "1.25 eV": 28, "1.5 eV": 26, "2 eV": 20, "3 eV": 13, "5 eV": 7.4}, "plasmonic_quality_−ε1/ε2_at_633_nm": 0.05, "colour_CIELAB": {"L*": 77, "a*": 3, "b*": 2, "C*": 3}, "sunlight_absorbed_by_an_opaque_piece_percent": 45, "daylight_through_a_10_nm_film_percent": 26, "width_of_hyperbolic_range_eV": 0.0, "absorption_of_a_small_sphere_in_water_um2_per_um3": {"400 to 700 nm": 15, "700 to 1350 nm": 4.9}, "mean_interband_ε2_from_800_to_2500_nm": 37}, "ground_state": {"method": "r²SCAN", "program": "dft", "energy_above_hull_meV_per_atom": 85, "magnetic_order": "none"}, "notes_on_the_results": {"notes": ["The free electrons' plasma energy is 2.52 eV (2.8 nearly perpendicular to the bc plane, 2.5 along b and 2.2 at 9° from c). The plasmon is given for light polarised in the direction in which the crystal conducts best. That polarisation's ε₁ first rises through zero at 0.32 eV, but with an ε₂ of 86 that is too damped to count as a plasmon. The lowest zero that is sharp, or has little loss, is the plasmon at 12.86 eV.", "For light polarised in the direction in which the crystal conducts best, the ε₂ of the transitions between bands is already over 1 at 0.3 eV, the lowest energy that is looked at, so no onset is given. A clear window, in which it stays under 1 just above the plasmon, is looked for only where the plasmon lies under 5 eV.", "At 633 nm, by axis, ε is −5.5 + 24i at 51° from a, −0.32 + 17i along b and 3.0 + 21i at 10° from c. Depending on the polarisation, the reflectance runs from 52 to 61%, a contrast of 9 points.", "The absorption of a small sphere of it in water has no strong, clear peak between 0.5 and 5 eV, but rises to 71 μm² per μm³ by 5 eV. The sphere's plasmon needs ε₁ near −3.5 and a small ε₂.", "From 1.54 eV to 3.43 eV, ε₁ is negative for one polarisation and positive for another, and that is the widest of several such stretches. But to count as hyperbolic it has to be larger in size than ε₂ in both, and no such range is 0.05 eV wide. Within that stretch it comes nearest at 2.36 eV, where ε is −3.2 + 17i nearly perpendicular to the bc plane and 3.3 + 15i along b.", "The remaining notes are on the crystal's structure and ground state.", "Another structure of this formula, one built by analogy with a form of La₂RhSi₃, in space group P6_3/mmc, lies 39 meV per atom below the crystal."]}, "run_times": {"this_property": ["r²SCAN single point with independent-particle optics (6 atoms, 360 k-points, 115 bands, k·p interpolation between the k-points): 2.4 min on 4 vCPUs (AMD EPYC)."]}}